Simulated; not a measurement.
{"formula": "La6Ir2TeSe3", "space_group": "C2/m", "property": "Bader charges", "method": {"name": "r²SCAN+rVV10, with Bader's analysis of the density", "program": "our DFT code", "known_error": "In our tests on over 100 crystals, our DFT code's and VASP's mean charges of an element differed by 0.01 e in the median, and by about 0.3 e at most, in perchlorates, where our DFT code's match a calculation with all the electrons."}, "notes": ["Sites are numbered by element in the order of the structure's list, and are given only where an element's atoms differ by 0.05 e or more.", "A Bader charge is not an oxidation state: in a salt it's usually smaller, and in an alloy it also counts how the atoms share the space.", "Our own script averages the atoms' charges, and gives any maximum of the density on a bond between two like atoms of a non-metal or metalloid to those atoms.", "Electrons between the atoms, as in an electride, count as an atom's unless the density has a maximum there.", "The values leave out spin–orbit coupling."], "values": {"mean_charges_e": {"La": 1.56, "Ir": -1.97, "Te": -1.29, "Se": -1.37}, "charges_of_unlike_sites_e": {"La1": 1.5, "La2": 1.6, "La3": 1.57}, "mean_basin_volumes_Å3": {"La": 22.9, "Ir": 33.8, "Te": 38.9, "Se": 34.6}}, "structure": {"cell": {"a": 18.914, "b": 4.253, "c": 8.954, "beta": 104.97}, "sites": [["La", "4i", 0.1751, 0, 0.5732], ["La", "4i", 0.1755, 0, 0.1149], ["La", "4i", 0.485, 0, 0.7289], ["Ir", "4i", 0.3311, 0, 0.6643], ["Te", "2a", 0, 0, 0], ["Se", "2c", 0, 0, 0.5], ["Se", "4i", 0.3422, 0, 0.1606]], "relaxed_in": "r²SCAN+rVV10", "starting_structure": "a calculated one from the Alexandria database"}, "ground_state": {"method": "r²SCAN+rVV10", "program": "our DFT code", "energy_above_hull_meV_per_atom": 22, "magnetic_order": "none"}, "run_times": {"this_property": ["Our DFT code, r²SCAN+rVV10 single point with Bader charges (12 atoms, 288 k-points): 36 s on 16 vCPUs (AMD EPYC)."]}}